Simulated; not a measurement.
{"subject": "Diffusion of one Na adatom on monolayer 1T-HfSe₂", "series": ["Adatoms on monolayer 1T-HfSe₂, in which the adatom changes", "Na adatoms on free-standing monolayers, in which the monolayer changes"], "substrate": "The cell has Hf₁₆Se₃₂ and one adatom, in 15.02 × 15.02 Å at 60°, and is 18.6 Å high. The sheet is free-standing, with no atom held, and its unstrained r²SCAN+rVV10 lattice constant is 3.755 Å. The clean slab was relaxed in each semilocal method, also from one random shake, which found nothing lower by over 0.02 eV.", "method": {"r²SCAN+rVV10": "Plane-wave PAW in the DFT code, with a cutoff of 450 eV (the middle of a smooth one), 2 × 2 k-points centred on Γ, Gaussian smearing of 0.01 eV extrapolated to zero, and a dipole correction. Spin is collinear, with a free moment. Each site and saddle is converged to 0.03 eV/Å on DFT's own forces, and each saddle's DFT curvature along its path is negative or nearly zero, unless a doubt says otherwise. Forces had an SCF tolerance of 1e-6 eV an atom, which is looser than the default. Each energy had the default, and the program's search for lower electronic states.", "rev-vdW-DF2": "Converged in the same way at its own lattice constant (-0.1%), with a cutoff of 420 eV. Its points began at r²SCAN+rVV10's, and it had no search of its own for other sites or paths.", "PBEsol": "Converged in the same way at its own lattice constant (-1.2%), with a cutoff of 420 eV. Its points began at r²SCAN+rVV10's, and it had no search of its own for other sites or paths.", "HSE06+D3(BJ)": "Single points on r²SCAN+rVV10's structures, at 420 eV, with the search for lower electronic states. D3 has its published weights, under which its coefficients can jump along a path, so the barriers are HSE06's without it. Only each route's highest saddle was repeated.", "search": "The learned potential PET-MAD-S v1.6.0 and then PET-OMAD-S v1.0.0, corrected to this case's 15 r²SCAN+rVV10 points, proposed the structures. From 8 unlike places it found 2 sites and traced 1 path between sites. Exchange with the surface's atoms isn't covered. Every energy here is DFT's, but which sites a saddle joins, and the stability of each point in other directions, rest on that corrected potential.", "left_out": "The energies have no zero-point or thermal part, and no spin–orbit coupling. The cell is neutral, and the surface has no defects but those named."}, "known_errors": ["Against 87 measured barriers on flat faces, mostly of metals, r²SCAN+rVV10's median error is 26% (0.08 eV), more often too high than too low, which misses our mark of 20%. Between cases that share an adatom or a substrate and differ by over 0.1 eV, it has the right order in 169 of 186 pairs, with a mean error of 47% of the mean difference. The measurements have errors too, and those of different laboratories sometimes differ severalfold. Only 9 of them aren't on metals (Ge(001), Si(001), TiO2(110), graphene), and there the median error is 31% (0.09 eV), or 26% in PBEsol.", "Against 26 measured adsorption energies of metal atoms, nearly all on metals, r²SCAN+rVV10's median error is 26% (0.53 eV; always guessing the measured median gives 15%), and it binds too strongly in 21. That misses our mark of 10%.", "A harder search from other starts, begun on another potential, was made for 10 random cases of this sort. It changed 1 of 8 barriers by over 0.03 eV (+0.03 eV), and 1 more had a value in only one of the searches. Rearranged structures are only met by chance, and it met one over 0.1 eV below the usual search's lowest in none of those cases. In one its lowest site was 0.4 eV (15%) higher.", "In 5 random cases on sheets, a wider cell changed barriers by a mean of 0.01 eV (2% of their mean size) and at most 0.02 eV, and adsorption energies by a mean of 0.03 eV (1% of their mean size) and at most 0.08 eV. In 1 case the larger cell gave no barrier."], "meanings": "An adsorption energy is from the clean slab and the free atom, and is negative where the atom binds. A barrier for hopping is the highest saddle on the lowest route that was found from the adatom's lowest site to a copy of it, less that site's energy. A structure counts as rearranged, and not as a site, if an atom of the slab has left its place, or if the adatom lies over 2 Å below where it would touch the slab from above (by covalent radii).", "doubts": ["Some of these results are doubtful; see the notes after them."], "energies_eV": {"barrier for hopping, in the easiest direction": {"r²SCAN+rVV10": 0.134, "rev-vdW-DF2": 0.118, "PBEsol": 0.124, "HSE06": 0.124}, "adsorption energy": {"r²SCAN+rVV10": -2.294, "rev-vdW-DF2": -2.148, "PBEsol": -2.303, "HSE06+D3(BJ)": -2.282}}, "agreement_between_methods": ["The barrier for hopping spans 0.016 eV among these 4 methods, or 13% of their mean size.", "The adsorption energy spans 0.155 eV among these 4 methods, or 7% of their mean size.", "They agree on the sign of each energy that more than one of them gives."], "rates_per_second": {"about": "At 25, 100, 250 and 400 °C, for crossing one copy of that saddle from the site that its barrier counts from, by transition-state theory with no tunnelling or recrossing. Every method takes r²SCAN+rVV10's prefactors, which treat the adatom alone, on a held slab, as a quantum harmonic oscillator. The prefactors haven't been checked against measurements, and an error of 0.1 eV in a barrier changes a rate 49-fold at 25 °C and 5.6-fold at 400 °C.", "hopping, in the easiest direction": {"prefactor": "2.8e12, 2.8e12, 2.8e12, 2.8e12 (from vibrations of 3.7, 3.7 and 4.9 THz at the site, and 4.5 and 5.3 THz across the saddle)", "note": "The barrier is under 3 kT from 250 °C in r²SCAN+rVV10, rev-vdW-DF2, PBEsol and HSE06. The motion is then no longer by separate hops, and the rate is only a scale.", "r²SCAN+rVV10": "1.5e10, 4.4e10, 1.4e11, 2.8e11", "rev-vdW-DF2": "2.9e10, 7.2e10, 2.1e11, 3.7e11", "PBEsol": "2.3e10, 6.0e10, 1.8e11, 3.3e11", "HSE06": "2.3e10, 6.0e10, 1.8e11, 3.3e11", "fastest_over_slowest": "1.9, 1.6, 1.4, 1.3"}}, "routes_in_r²SCAN+rVV10": {"barrier for hopping, in the easiest direction": "Routes of this height span the whole plane. On the corrected potential one of them has 2 moves, of 2.2 and 2.2 Å, and advances by (1.9, 3.3) Å."}, "sites_and_saddles_in_r²SCAN+rVV10": {"lowest site": {"place": "the site above a chalcogen of the lower plane", "nearest_neighbours_A": "1 Se at 2.83, 2 Se at 2.84", "height_over_the_clean_slab's_outermost_atom_A": 1.8, "most_displaced_atom_of_the_slab": "Hf, by 0.06 Å", "adatom's_Bader_charge_e": 0.9, "adatom's_Hirshfeld_moment_muB": 0.0, "cell's_moment_muB": 0.5, "atoms_around_the_adatom_A": "Na 0.00 0.00 0.00; Se 0.00 2.18 -1.81; Se 1.89 -1.09 -1.81; Se -1.89 -1.09 -1.81; Hf 1.90 1.10 -3.41; Hf -1.90 1.10 -3.41; Hf 0.00 -2.20 -3.41"}, "saddle of the hop": {"energy_over_the_lowest_site_eV": 0.134, "place": "1.0 Å from the site above Hf", "nearest_neighbours_A": "2 Se at 2.77, 1 Se at 3.73, 1 Hf at 3.79", "height_over_the_clean_slab's_outermost_atom_A": 1.98, "most_displaced_atom_of_the_slab": "Hf, by 0.10 Å", "adatom's_Bader_charge_e": 0.9, "adatom's_Hirshfeld_moment_muB": 0.0, "cell's_moment_muB": 0.5, "adatom's_rough_share_of_the_motion_along_the_path": 0.98, "atoms_around_the_adatom_A": "Na 0.00 0.00 0.00; Se -0.99 1.62 -2.02; Se 0.91 -1.67 -2.02; Se 2.74 1.58 -1.97; Hf 0.91 0.53 -3.64; Se -2.83 -1.63 -1.97"}, "other site 1": {"energy_over_the_lowest_site_eV": 0.029, "place": "the site above Hf", "nearest_neighbours_A": "2 Se at 2.87, 1 Se at 2.88, 1 Hf at 3.56", "height_over_the_clean_slab's_outermost_atom_A": 1.88, "most_displaced_atom_of_the_slab": "Hf, by 0.13 Å", "adatom's_Bader_charge_e": 0.9, "adatom's_Hirshfeld_moment_muB": 0.0, "cell's_moment_muB": 0.5, "atoms_around_the_adatom_A": "Na 0.00 0.00 0.00; Se 0.00 -2.16 -1.90; Se -1.87 1.08 -1.90; Se 1.87 1.08 -1.90; Hf 0.00 0.00 -3.56; Se -3.74 -2.16 -1.86; Se 3.75 -2.16 -1.86; Se 0.00 4.32 -1.86"}}, "clean_surface": {"band_edges_on_a_Γ_centred_3x3_mesh_from_the_vacuum_eV": {"r²SCAN+rVV10": [-5.9, -4.94], "HSE06+D3(BJ)": [-6.1, -4.78]}, "the_same_at_the_k_points_of_the_adatom's_runs,_which_can_miss_the_edges": {"r²SCAN+rVV10": [-5.9, -4.95], "HSE06+D3(BJ)": [-6.1, -4.78]}}, "free_atom": {"moment_muB": {"r²SCAN+rVV10": 1.0, "rev-vdW-DF2": 1.0, "PBEsol": 1.0, "HSE06+D3(BJ)": 1.0}}, "notes_on_the_results": {"doubts": ["In r²SCAN+rVV10 the lowest site, saddle of the hop and other site 1 have partly filled or nearly touching levels, so the energy and moment there may depend on the cell and the k-mesh, and no polaron was sought.", "For the lowest site and saddle of the hop, the program warned in HSE06+D3(BJ) of excitonic instability.", "For the lowest site and saddle of the hop, the program warned in HSE06+D3(BJ) that the state's uneven filling of the k-points may be an artefact of exact exchange.", "In HSE06+D3(BJ) the lowest site and saddle of the hop have partly filled or nearly touching levels, so the energy and moment there may depend on the cell and the k-mesh, and no polaron was sought."]}, "run_times": ["r²SCAN+rVV10 scan of a sheet's lattice constant in the DFT code (3 atoms): 20 s on 8 vCPUs (AMD EPYC).", "r²SCAN+rVV10 relaxation of a clean slab (48 atoms): 264 s on 16 vCPUs (AMD EPYC).", "search for sites and paths on the learned potential PET-MAD-S v1.6.0 (49 atoms): 51 s on 8 vCPUs (Intel Xeon).", "r²SCAN+rVV10 single points that steer the search in the DFT code, 5 runs (49 atoms): 10 to 16 s each on one H100.", "search for sites and paths on the learned potential PET-OMAD-S v1.0.0, corrected to the DFT points so far, 2 runs (49 atoms): 112 to 116 s each on 8 vCPUs (AMD EPYC).", "r²SCAN+rVV10 points that settle a minimum, and its search for lower states, in the DFT code, 2 runs (49 atoms): 32 to 45 s each on one H100.", "r²SCAN+rVV10 points that settle a saddle, and its search for lower states, in the DFT code (49 atoms): 47 s on one H100.", "r²SCAN+rVV10 single point of a clean slab, with the search for lower states, in the DFT code (48 atoms): 236 s on 16 vCPUs (AMD EPYC).", "r²SCAN+rVV10 states of a free atom in the DFT code (1 atoms): 26 s on 8 vCPUs (AMD EPYC).", "r²SCAN+rVV10 single point of a clean slab, for its band edges, in the DFT code (48 atoms): 9 s on one H200.", "r²SCAN+rVV10 single points for the adatom's vibrations in the DFT code, 2 runs (49 atoms): 27 to 34 s each on one H100.", "rev-vdW-DF2 scan of a sheet's lattice constant in the DFT code (3 atoms): 25 s on 8 vCPUs (AMD EPYC).", "rev-vdW-DF2 relaxation of a clean slab, 2 runs (48 atoms): 17 to 152 s each on 16 vCPUs (AMD EPYC).", "rev-vdW-DF2 single point of a clean slab, with the search for lower states, in the DFT code (48 atoms): 123 s on 16 vCPUs (AMD EPYC).", "rev-vdW-DF2 states of a free atom in the DFT code (1 atoms): 87 s on 8 vCPUs (Intel Xeon).", "rev-vdW-DF2 points that settle a minimum, and its search for lower states, in the DFT code, 2 runs (49 atoms): 26 s each on one H100.", "rev-vdW-DF2 points that settle a saddle, and its search for lower states, in the DFT code (49 atoms): 41 s on one H100.", "PBEsol scan of a sheet's lattice constant in the DFT code (3 atoms): 18 s on 8 vCPUs (AMD EPYC).", "PBEsol relaxation of a clean slab, 2 runs (48 atoms): 10 to 121 s each on 16 vCPUs (AMD EPYC).", "PBEsol single point of a clean slab, with the search for lower states, in the DFT code (48 atoms): 105 s on 16 vCPUs (AMD EPYC).", "PBEsol states of a free atom in the DFT code (1 atoms): 9 s on 8 vCPUs (AMD EPYC).", "PBEsol points that settle a minimum, and its search for lower states, in the DFT code, 2 runs (49 atoms): 22 to 34 s each on one H100.", "PBEsol points that settle a saddle, and its search for lower states, in the DFT code (49 atoms): 37 s on one H100.", "HSE06+D3(BJ) single point of a clean slab, with the search for lower states, in the DFT code (48 atoms): 45 s on one H200.", "HSE06+D3(BJ) states of a free atom in the DFT code (1 atoms): 36 s on 8 vCPUs (AMD EPYC).", "HSE06+D3(BJ) single point of a clean slab, for its band edges, in the DFT code (48 atoms): 15 s on one H200.", "HSE06+D3(BJ) single points, with the search for lower states, in the DFT code (49 atoms): 125 s on one H100."]}